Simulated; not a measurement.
{"formula": "Rb2Cu(H2P2O7)2·2H2O", "space_group": "P-1", "property": "electric field gradients and quadrupole couplings", "method": {"name": "r²SCAN+U (U = 3 eV on Cu)", "program": "dft", "known_error": "In our tests on 74 crystals, none a known magnet or with a U, 83 quadrupole couplings lay typically 10% from the measured ones, but small ones can be far off, and in four salts with nearly degenerate d orbitals Fe's Mössbauer splittings were mostly 1.6 to 3 times too large."}, "notes": ["The gradients are for atoms at rest. Vzz is the tensor's principal value of largest size. A coupling is the size of eQVzz/h, for the isotope's tabulated quadrupole moment Q (Stone, IAEA, INDC(NDS)-0833, 2021). A site's number counts its element's sites in the structure's order.", "The gradients are those of the magnetic state, whose order, uneven filling of the orbitals or slight distortion can give a site a gradient or an asymmetry that the structure's symmetry forbids. Where it makes a site's atoms differ, the largest is given. An NQR line leaves out the hyperfine field of that order, which would split it.", "Our tests had no ²H. Where water or a CH₃, NH₃ or NH₄ group turns, a measured coupling is an average, and can be far smaller.", "The remaining notes are on the crystal's structure and ground state.", "In our tests on ten oxides and oxychlorides of divalent Cu, the gap in r²SCAN with a U missed measured ones by 0.4 eV on average, and was from 1.0 too narrow to 0.4 too wide.", "r²SCAN+U can choose the wrong magnetic order, or give one to a crystal that really has none."], "caution": "Some of these results are doubtful; see the notes after them.", "structure": {"cell": {"a": 6.891, "b": 7.447, "c": 7.807, "alpha": 83.43, "beta": 71.77, "gamma": 84.48}, "sites": [["Rb", "2i", 0.3922, 0.7745, 0.219], ["Cu", "1a", 0, 0, 0], ["H", "2i", 0.115, 0.317, 0.7669], ["H", "2i", 0.1303, 0.1856, 0.6201], ["H", "2i", 0.2467, 0.4566, 0.0305], ["H", "2i", 0.443, 0.2299, 0.3984], ["P", "2i", 0.1711, 0.2303, 0.2366], ["P", "2i", 0.249, 0.6895, 0.756], ["O", "2i", 0.0543, 0.2132, 0.7433], ["O", "2i", 0.0684, 0.7292, 0.6631], ["O", "2i", 0.1958, 0.1139, 0.0843], ["O", "2i", 0.2343, 0.8307, 0.8837], ["O", "2i", 0.2387, 0.4965, 0.8396], ["O", "2i", 0.2629, 0.4171, 0.1562], ["O", "2i", 0.2605, 0.1497, 0.3825], ["O", "2i", 0.4373, 0.7117, 0.5831]], "relaxed_in": "r²SCAN+U (U = 3 eV on Cu)", "starting_structure": "a calculated one from the Materials Project"}, "values": {"sites": {"Rb": {"Vzz_1e21_V_per_m2": -3.16, "asymmetry": 0.35, "isotope": "87Rb", "quadrupole_coupling_size_MHz": 10.2, "highest_NQR_line_MHz": 5.2}, "Cu": {"Vzz_1e21_V_per_m2": -24.5, "asymmetry": 0.11, "Vzz_axis": "at 89° to its shortest bond (to O)", "isotope": "63Cu", "quadrupole_coupling_size_MHz": 130, "highest_NQR_line_MHz": 65.3}, "H1": {"Vzz_1e21_V_per_m2": 3.69, "asymmetry": 0.12, "isotope": "2H", "quadrupole_coupling_size_MHz": 0.255, "highest_NQR_line_MHz": 0.199}, "H2": {"Vzz_1e21_V_per_m2": 3.66, "asymmetry": 0.12, "isotope": "2H", "quadrupole_coupling_size_MHz": 0.253, "highest_NQR_line_MHz": 0.198}, "H3": {"Vzz_1e21_V_per_m2": 1.96, "asymmetry": 0.16, "isotope": "2H", "quadrupole_coupling_size_MHz": 0.135, "highest_NQR_line_MHz": 0.107}, "H4": {"Vzz_1e21_V_per_m2": 2.09, "asymmetry": 0.15, "isotope": "2H", "quadrupole_coupling_size_MHz": 0.145, "highest_NQR_line_MHz": 0.114}, "P1": {"Vzz_1e21_V_per_m2": 5.2, "asymmetry": 0.97}, "P2": {"Vzz_1e21_V_per_m2": 5.59, "asymmetry": 0.76}, "O1": {"Vzz_1e21_V_per_m2": -13.8, "asymmetry": 0.82, "isotope": "17O", "quadrupole_coupling_size_MHz": 8.53, "highest_NQR_line_MHz": 2.32}, "O2": {"Vzz_1e21_V_per_m2": 12.5, "asymmetry": 0.57, "isotope": "17O", "quadrupole_coupling_size_MHz": 7.73, "highest_NQR_line_MHz": 2.2}, "O3": {"Vzz_1e21_V_per_m2": 9.01, "asymmetry": 0.4, "isotope": "17O", "quadrupole_coupling_size_MHz": 5.58, "highest_NQR_line_MHz": 1.62}, "O4": {"Vzz_1e21_V_per_m2": 9.01, "asymmetry": 0.56, "isotope": "17O", "quadrupole_coupling_size_MHz": 5.58, "highest_NQR_line_MHz": 1.59}, "O5": {"Vzz_1e21_V_per_m2": 8.14, "asymmetry": 0.33, "isotope": "17O", "quadrupole_coupling_size_MHz": 5.04, "highest_NQR_line_MHz": 1.48}, "O6": {"Vzz_1e21_V_per_m2": 10.8, "asymmetry": 0.76, "isotope": "17O", "quadrupole_coupling_size_MHz": 6.71, "highest_NQR_line_MHz": 1.85}, "O7": {"Vzz_1e21_V_per_m2": 8.23, "asymmetry": 0.15, "isotope": "17O", "quadrupole_coupling_size_MHz": 5.09, "highest_NQR_line_MHz": 1.52}, "O8": {"Vzz_1e21_V_per_m2": 11.3, "asymmetry": 0.85, "isotope": "17O", "quadrupole_coupling_size_MHz": 6.97, "highest_NQR_line_MHz": 1.89}}}, "ground_state": {"method": "r²SCAN+U", "program": "dft", "energy_above_hull_meV_per_atom": 3, "magnetic_order": "ferromagnetic", "kind_of_order_is_decided_in_this_method": false}, "notes_on_the_results": {"notes": ["By Löwdin's projections, Cu's d orbitals hold 9.18 electrons, and dxy + dx²−y² − (dxz + dyz)/2 − dz² is −0.76, with z along the axis of Vzz. These counts move charge from anions to cations, so they compare only between sites with like neighbours, and to about 0.03 electron. A positive imbalance makes Vzz more positive, but uneven p orbitals, which aren't counted, often outweigh it.", "Where the asymmetry is near 1, Vzz's sign and axis say little.", "The remaining notes are on the crystal's structure and ground state.", "The magnetic order is undecided, since the lowest states are too close to rank with confidence.", "The electrons with a U may settle in several states, and this is the lowest that a search found in this cell."]}, "run_times": {"this_property": ["r²SCAN+U single point with electric field gradients (31 atoms, 140 k-points, spin-polarised): 74 s on 16 vCPUs (AMD EPYC).", "r²SCAN+U single point (31 atoms, 140 k-points, spin-polarised): 1.9 min on 16 vCPUs (AMD EPYC).", "Together these used 51 vCPU-minutes."]}}